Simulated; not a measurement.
{"film": "amorphous In–Zn oxide (In:Zn = 1:5)", "defect": "none", "method": "Plane-wave PAW DFT in VASP 6.6.1, with the potentials In_d, Ga_d_GW, Zn, O and H, at 450 eV, in a periodic amorphous cell of about 72 metal atoms, made self-consistent at the one k-point (¼, ¼, ¼). Each run begins with a rough one in PBEsol, which in a charged cell gives a BRMIX warning, as it starts from neutral atoms. Every run is a single point at a structure that r²SCAN relaxed in our DFT code, in a cell that a learned potential had quenched. The O K edge is the absorption of X-rays by one O's 1s electron, in the dipole approximation, as the mean of three polarisations. The cell is made self-consistent, without spin, with a whole 1s electron or half of one taken from that O and from the cell, in the meta-GGA r²SCAN or LAK. With that density held, the empty levels are found at four special k-points. A line's energy is its level, plus the cost in total energy of the whole hole in the same functional, plus one constant for each method, which puts crystalline ZnO's highest peak at 537.6 eV, the median of seven published spectra, which span 1.1 eV. Lines are Gaussians, 1 eV wide at half height, and there are no vibrations or excitations of a second electron. Everything is for 528 to 548 eV. The edge is where the cross-section first reaches 0.25 Mb, the mean energy is weighted by it, and a peak is a maximum that stands out by 3% of the highest. An initial-state shift is the depth of r²SCAN's 1s level with no hole, less the mean in the perfect cell. The O were drawn at random. In, Ga and Zn count as bonded to O within 2.65, 2.35 and 2.5 Å, and to H within 2.45, 2.2 and 2.25, and H to O within 1.3.", "film's_making": "The film is modelled by 6 cubic, periodic and stoichiometric cells of 150 atoms, with no surface and no hydrogen of their own. A learned potential cooled each from a melt, at 30 K/ps from 1,900 to 700 K, at no pressure. Most compositions were cooled more slowly, but those like this one then tend to crystallise. 2 more of this film's cells were dropped for beginning to crystallise. r²SCAN relaxed the cells to zero pressure, though a cube keeps a shear stress of about 1 GPa, and aged them: it put a vacancy (neutral, and +2) or a proton at each O, or a hydride beside each metal atom, relaxed, undid that and relaxed again, and kept any form that was over 0.04 eV lower with no O–O or metal–metal bond. A wider search can still find lower ones. A sputtered or ALD film isn't made so, and its structure may differ.", "known_errors": "At three sites in r²SCAN with a whole hole, a 3×3×3 mesh in place of the four k-points changed the cross-section by 1% on average, and moved the edge and peaks by at most 0.1 eV, though a faint peak can come or go. No larger cell was tried, and no second code has repeated a spectrum.", "lab_check": "Six measured peaks of crystalline β-Ga₂O₃, In₂O₃ and Mg(OH)₂ were compared with our nearest ones. On the scale that we had fixed beforehand, from the highest peaks of ZnO and MgO, r²SCAN's with a whole hole were 1.0 eV off on average, or 30% of the peaks' spacing, which misses our bar of 15%. That matched different peaks of MgO, so after seeing the spectra we set the scale here on ZnO alone. On it the miss is 0.5 eV (15%) with a whole hole in either functional, which is no fresh test. Half a hole does as well on the oxides, but gives no separate first peak in the hydroxide. The heights weren't checked, and we found no measured spectrum of a film like these or of a defect.", "series": "O K edges: perfect cells of amorphous In–Zn oxide (In:Zn = 1:5)", "cell": {"name": "cell 1", "atoms": "In12 Zn60 O78", "side_Å": 12.31, "film's_density_g/cm³": 5.92}, "atoms": [{"O": "atom 122", "neighbours_(and_how_many_O_each_metal_has)": "Zn at 1.92 Å (5 O), Zn at 1.93 Å (4 O), Zn at 1.95 Å (4 O), Zn at 2.06 Å (5 O)", "initial-state_shift_in_r²SCAN_eV": -0.63, "cross-section_in_Mb_at_every_0.5_eV_from_528_eV": {"r²SCAN, whole hole": "0.00 0.00 0.00 0.00 0.01 0.03 0.07 0.13 0.18 0.25 0.37 0.49 0.63 0.78 0.91 1.07 1.13 1.12 0.98 0.74 0.68 0.74 0.75 0.72 0.70 0.65 0.57 0.49 0.43 0.42 0.45 0.45 0.41 0.36 0.34 0.32 0.33 0.34 0.31 0.28 0.28"}, "peaks_in_eV_(and_Mb)": {"r²SCAN, whole hole": "536.0 (1.13), 538.8 (0.75), 543.2 (0.45)", "r²SCAN, half a hole": "536.4 (1.24), 538.5 (0.94), 542.9 (0.61)", "LAK, whole hole": "535.8 (1.10), 538.7 (0.73)"}, "edge_eV": {"r²SCAN, whole hole": 532.51, "r²SCAN, half a hole": 532.35, "LAK, whole hole": 532.44}, "mean_energy_eV": {"r²SCAN, whole hole": 538.8, "r²SCAN, half a hole": 539.1, "LAK, whole hole": 538.74}}, {"O": "atom 128", "neighbours_(and_how_many_O_each_metal_has)": "Zn at 1.95 Å (4 O), Zn at 1.96 Å (4 O), Zn at 1.98 Å (4 O), Zn at 2.04 Å (4 O)", "initial-state_shift_in_r²SCAN_eV": 0.23, "cross-section_in_Mb_at_every_0.5_eV_from_528_eV": {"r²SCAN, whole hole": "0.00 0.00 0.00 0.00 0.00 0.01 0.03 0.10 0.22 0.34 0.52 0.77 0.98 1.15 1.26 1.15 0.94 0.85 0.80 0.70 0.61 0.53 0.53 0.54 0.52 0.51 0.50 0.47 0.42 0.36 0.34 0.37 0.40 0.43 0.42 0.38 0.35 0.32 0.31 0.31 0.32"}, "peaks_in_eV_(and_Mb)": {"r²SCAN, whole hole": "535.0 (1.26), 544.6 (0.43)", "r²SCAN, half a hole": "535.0 (1.30), 544.2 (0.49)", "LAK, whole hole": "535.0 (1.19), 544.6 (0.42)"}, "edge_eV": {"r²SCAN, whole hole": 532.1, "r²SCAN, half a hole": 532.04, "LAK, whole hole": 531.92}, "mean_energy_eV": {"r²SCAN, whole hole": 538.48, "r²SCAN, half a hole": 538.72, "LAK, whole hole": 538.37}}, {"O": "atom 99", "neighbours_(and_how_many_O_each_metal_has)": "Zn at 1.90 Å (4 O), Zn at 1.92 Å (4 O), Zn at 1.96 Å (4 O), In at 2.22 Å (5 O)", "initial-state_shift_in_r²SCAN_eV": 0.6, "cross-section_in_Mb_at_every_0.5_eV_from_528_eV": {"r²SCAN, whole hole": "0.00 0.00 0.00 0.00 0.00 0.00 0.01 0.04 0.12 0.32 0.65 0.91 1.01 1.02 0.98 0.93 0.91 0.86 0.82 0.82 0.82 0.75 0.61 0.49 0.42 0.42 0.44 0.41 0.37 0.36 0.37 0.37 0.36 0.34 0.34 0.37 0.40 0.40 0.39 0.38 0.38"}, "peaks_in_eV_(and_Mb)": {"r²SCAN, whole hole": "534.3 (1.03)", "r²SCAN, half a hole": "534.5 (1.04), 537.8 (1.11), 545.6 (0.46)", "LAK, whole hole": "534.2 (0.98)"}, "edge_eV": {"r²SCAN, whole hole": 532.37, "r²SCAN, half a hole": 532.21, "LAK, whole hole": 532.31}, "mean_energy_eV": {"r²SCAN, whole hole": 538.61, "r²SCAN, half a hole": 538.82, "LAK, whole hole": 538.57}}, {"O": "atom 142", "neighbours_(and_how_many_O_each_metal_has)": "Zn at 1.94 Å (4 O), Zn at 1.96 Å (4 O), Zn at 2.00 Å (4 O), In at 2.20 Å (6 O)", "initial-state_shift_in_r²SCAN_eV": 0.17, "cross-section_in_Mb_at_every_0.5_eV_from_528_eV": {"r²SCAN, whole hole": "0.00 0.00 0.00 0.00 0.00 0.01 0.03 0.07 0.14 0.29 0.50 0.72 1.00 1.15 1.08 1.02 1.02 1.02 0.93 0.85 0.79 0.72 0.71 0.63 0.51 0.45 0.39 0.33 0.30 0.27 0.28 0.32 0.34 0.34 0.33 0.32 0.31 0.32 0.29 0.30 0.34"}, "peaks_in_eV_(and_Mb)": {"r²SCAN, whole hole": "534.5 (1.15), 544.1 (0.34)", "r²SCAN, half a hole": "536.6 (1.20), 538.8 (1.00), 544.0 (0.41)", "LAK, whole hole": "534.4 (1.16), 544.6 (0.33)"}, "edge_eV": {"r²SCAN, whole hole": 532.4, "r²SCAN, half a hole": 532.25, "LAK, whole hole": 532.39}, "mean_energy_eV": {"r²SCAN, whole hole": 538.33, "r²SCAN, half a hole": 538.6, "LAK, whole hole": 538.27}}, {"O": "atom 87", "neighbours_(and_how_many_O_each_metal_has)": "Zn at 1.93 Å (4 O), Zn at 1.97 Å (4 O), In at 2.08 Å (5 O)", "initial-state_shift_in_r²SCAN_eV": -0.24, "cross-section_in_Mb_at_every_0.5_eV_from_528_eV": {"r²SCAN, whole hole": "0.00 0.00 0.00 0.00 0.01 0.05 0.17 0.36 0.51 0.62 0.70 0.77 0.95 1.08 1.05 0.89 0.72 0.64 0.55 0.48 0.45 0.46 0.48 0.48 0.47 0.46 0.45 0.47 0.45 0.42 0.39 0.35 0.34 0.35 0.35 0.37 0.39 0.40 0.45 0.46 0.40"}, "peaks_in_eV_(and_Mb)": {"r²SCAN, whole hole": "534.6 (1.09), 547.3 (0.47)", "r²SCAN, half a hole": "534.9 (1.31), 546.9 (0.51)", "LAK, whole hole": "534.5 (1.07), 539.6 (0.47), 547.2 (0.46)"}, "edge_eV": {"r²SCAN, whole hole": 531.22, "r²SCAN, half a hole": 530.97, "LAK, whole hole": 531.15}, "mean_energy_eV": {"r²SCAN, whole hole": 538.39, "r²SCAN, half a hole": 538.46, "LAK, whole hole": 538.34}}, {"O": "atom 86", "neighbours_(and_how_many_O_each_metal_has)": "Zn at 1.96 Å (4 O), Zn at 2.00 Å (5 O), In at 2.16 Å (6 O), In at 2.18 Å (6 O)", "initial-state_shift_in_r²SCAN_eV": -0.23, "cross-section_in_Mb_at_every_0.5_eV_from_528_eV": {"r²SCAN, whole hole": "0.00 0.00 0.00 0.00 0.00 0.02 0.06 0.18 0.36 0.52 0.66 0.77 0.81 0.79 0.75 0.71 0.69 0.68 0.70 0.72 0.78 0.86 0.91 0.85 0.69 0.57 0.51 0.46 0.45 0.44 0.43 0.42 0.39 0.38 0.38 0.36 0.31 0.29 0.31 0.36 0.37"}, "peaks_in_eV_(and_Mb)": {"r²SCAN, whole hole": "534.0 (0.81), 539.0 (0.91)", "r²SCAN, half a hole": "534.7 (0.80), 539.1 (1.08)", "LAK, whole hole": "533.9 (0.78), 539.0 (0.87)"}, "edge_eV": {"r²SCAN, whole hole": 531.71, "r²SCAN, half a hole": 531.44, "LAK, whole hole": 531.67}, "mean_energy_eV": {"r²SCAN, whole hole": 538.69, "r²SCAN, half a hole": 538.9, "LAK, whole hole": 538.67}}, {"O": "atom 120", "neighbours_(and_how_many_O_each_metal_has)": "Zn at 1.92 Å (4 O), Zn at 1.98 Å (4 O), In at 2.18 Å (6 O), In at 2.20 Å (6 O)", "initial-state_shift_in_r²SCAN_eV": -0.22, "cross-section_in_Mb_at_every_0.5_eV_from_528_eV": {"r²SCAN, whole hole": "0.00 0.00 0.00 0.00 0.00 0.02 0.06 0.15 0.34 0.61 0.78 0.78 0.76 0.79 0.76 0.67 0.64 0.65 0.71 0.82 0.87 0.86 0.84 0.77 0.64 0.57 0.54 0.51 0.46 0.41 0.38 0.38 0.37 0.33 0.30 0.28 0.28 0.28 0.29 0.31 0.31"}, "peaks_in_eV_(and_Mb)": {"r²SCAN, whole hole": "533.2 (0.80), 534.5 (0.79), 538.1 (0.87)", "r²SCAN, half a hole": "534.3 (0.87), 538.8 (1.07)", "LAK, whole hole": "534.5 (0.78), 538.0 (0.83)"}, "edge_eV": {"r²SCAN, whole hole": 531.82, "r²SCAN, half a hole": 531.59, "LAK, whole hole": 531.76}, "mean_energy_eV": {"r²SCAN, whole hole": 538.51, "r²SCAN, half a hole": 538.71, "LAK, whole hole": 538.47}}, {"O": "atom 85", "neighbours_(and_how_many_O_each_metal_has)": "Zn at 1.92 Å (4 O), Zn at 1.98 Å (4 O), Zn at 2.01 Å (4 O), In at 2.25 Å (5 O)", "initial-state_shift_in_r²SCAN_eV": 0.06, "cross-section_in_Mb_at_every_0.5_eV_from_528_eV": {"r²SCAN, whole hole": "0.00 0.00 0.00 0.00 0.00 0.01 0.05 0.15 0.33 0.56 0.75 0.84 0.85 0.86 0.87 0.84 0.81 0.83 0.88 0.86 0.77 0.67 0.63 0.61 0.56 0.48 0.44 0.42 0.38 0.37 0.37 0.37 0.39 0.37 0.32 0.28 0.29 0.31 0.34 0.37 0.36"}, "peaks_in_eV_(and_Mb)": {"r²SCAN, whole hole": "534.9 (0.87), 537.1 (0.88)", "r²SCAN, half a hole": "533.5 (0.85), 537.0 (1.12), 547.1 (0.41)", "LAK, whole hole": "534.9 (0.83), 537.0 (0.84)"}, "edge_eV": {"r²SCAN, whole hole": 531.81, "r²SCAN, half a hole": 531.65, "LAK, whole hole": 531.68}, "mean_energy_eV": {"r²SCAN, whole hole": 538.4, "r²SCAN, half a hole": 538.6, "LAK, whole hole": 538.33}}], "mean_spectrum_of_those_atoms": {"cross-section_in_Mb_at_every_0.5_eV_from_528_eV": {"r²SCAN, whole hole": "0.00 0.00 0.00 0.00 0.00 0.02 0.06 0.15 0.28 0.44 0.62 0.76 0.87 0.95 0.96 0.91 0.86 0.83 0.80 0.75 0.72 0.70 0.68 0.64 0.56 0.51 0.48 0.44 0.41 0.38 0.38 0.38 0.37 0.36 0.35 0.33 0.33 0.33 0.34 0.35 0.34", "r²SCAN, half a hole": "0.00 0.00 0.00 0.01 0.02 0.05 0.12 0.20 0.31 0.44 0.57 0.70 0.83 0.93 0.99 0.97 0.96 0.99 0.96 0.93 0.89 0.88 0.88 0.81 0.74 0.68 0.63 0.56 0.51 0.48 0.48 0.47 0.45 0.43 0.40 0.40 0.39 0.38 0.39 0.39 0.38", "LAK, whole hole": "0.00 0.00 0.00 0.00 0.01 0.02 0.07 0.17 0.30 0.46 0.63 0.76 0.87 0.93 0.93 0.88 0.82 0.80 0.76 0.71 0.69 0.67 0.66 0.61 0.54 0.49 0.46 0.43 0.40 0.37 0.36 0.37 0.36 0.35 0.34 0.32 0.33 0.33 0.33 0.34 0.34"}, "peaks_in_eV_(and_Mb)": {"r²SCAN, whole hole": "534.8 (0.96)", "r²SCAN, half a hole": "536.5 (0.99)", "LAK, whole hole": "534.7 (0.94)"}, "edge_eV": {"r²SCAN, whole hole": 531.91, "r²SCAN, half a hole": 531.75, "LAK, whole hole": 531.83}, "mean_energy_eV": {"r²SCAN, whole hole": 538.53, "r²SCAN, half a hole": 538.74, "LAK, whole hole": 538.47}}, "run_times": ["r²SCAN ground state, with core levels and field gradients, in VASP (150 atoms): 479 s on 16 vCPUs (AMD EPYC).", "r²SCAN single point with a core hole, and its absorption at that density, in VASP, 8 runs (150 atoms): 814 to 1,522 s each on 16 vCPUs (AMD EPYC, Intel Xeon).", "r²SCAN single point with half a core hole, and its absorption at that density, in VASP, 8 runs (150 atoms): 1,281 to 1,813 s each on 16 vCPUs (AMD EPYC, Intel Xeon).", "LAK single point with a core hole, and its absorption at that density, in VASP, 8 runs (150 atoms): 1,008 to 1,640 s each on 16 vCPUs (AMD EPYC, Intel Xeon).", "LAK ground state, with core levels and field gradients, in VASP (150 atoms): 378 s on 16 vCPUs (AMD EPYC)."]}